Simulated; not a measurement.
{"formula": "Li2CdSb", "space_group": "Fm-3m", "property": "orbital make-up of the electronic states", "method": {"name": "r²SCAN, with Löwdin's projections of the states", "program": "our DFT code", "known_error": "In our tests on 61 crystals, our DFT code and VASP agreed within 0.05 eV on a centre and 1 point on a share nine times in ten, but another choice of orbitals often changes a share by 10 to 60% of itself, and typically moves a centre by 0.1 eV, or by 0.3 for an early metal's d and 0.7 for a metal's p."}, "notes": ["Our DFT code projects the states on free atoms' orbitals, made orthogonal by Löwdin's method, and our own script averages over energy, so counts and shares are approximate.", "A shell's centre is the mean energy of the middle 80% of its filled states, over all its element's atoms, and its marks are the means around their 10% and 90% points. Its count includes its share of the bonds, so a formally empty shell has one too.", "In our tests against measurement (in arXiv:1505.05245 and arXiv:2007.11150), r²SCAN put the d states of Zn and Cd 1.6 to 3.2 eV too high.", "Energies are from the Fermi level, and states are counted down to −17 eV. A shell may have gaps between its marks, so its centre is a mean and needn't be a level. Weight in a distant band can pull a mark far out, and the centre too.", "Densities of states are of both spins, and are converged to about 5%, except beside narrow peaks and in dips. Those at the Fermi level are averaged over about 0.1 eV, so beside a steep edge they take in its tail.", "These states are calculated without spin–orbit coupling, which would split Sb 5p."], "caution": "Some of these results are doubtful; see the notes after them.", "structure": {"cell": {"a": 6.766}, "sites": [["Li", "8c", 0.25, 0.25, 0.25], ["Cd", "4a", 0, 0, 0], ["Sb", "4b", 0.5, 0.5, 0.5]], "relaxed_in": "r²SCAN", "starting_structure": "a calculated one from the Materials Project"}, "values": {"filled_shells": {"Cd 4d": {"electrons_per_atom": 10.0, "centre_eV": -9.57, "lower_mark_eV": -9.8, "upper_mark_eV": -9.3}, "Sb 5s": {"electrons_per_atom": 1.7, "centre_eV": -9.74, "lower_mark_eV": -10.5, "upper_mark_eV": -5.9}, "Sb 5p": {"electrons_per_atom": 4.5, "centre_eV": -2.98, "lower_mark_eV": -5.2, "upper_mark_eV": -1.3}}, "states_at_the_fermi_level_per_eV_per_atom": 0.24, "mean_states_per_eV_per_atom_in_ranges_from_the_fermi_level": {"−1.5 to 0 eV": 0.18, "−0.3 to 0 eV": 0.21, "0 to 0.3 eV": 0.34, "0 to 1.5 eV": 0.24}, "shares_at_the_fermi_level_percent": {"Sb 5p": 35, "Sb 5s": 3, "the rest": 61}, "states_at_the_fermi_level_per_eV_per_atom_of_its_element": {"Cd 4d": 0.004, "Sb 5s": 0.032, "Sb 5p": 0.33}}, "ground_state": {"method": "r²SCAN", "program": "our DFT code", "energy_above_hull_meV_per_atom": 112, "magnetic_order": "none"}, "notes_on_the_results": {"notes": ["Within 1.5 eV of the Fermi level the density of states, per eV and atom and averaged over about 0.1 eV, is highest (0.41) at +0.30 eV. It stays above half of that from −0.18 to +0.68 eV. Within 1.5 eV of the Fermi level it is lowest (0.046) at +1.00 eV.", "The rest of the states lies in shells that aren't named, such as most elements' outer s, or in no orbital, as between the atoms. At the Fermi level it is so large that the named shells are a poor description. Most metals' empty p shells aren't projected on, so their neighbours' counts and shares take in part of that weight."]}, "run_times": {"this_property": ["Our DFT code, r²SCAN single point with density of states (4 atoms, 9×9×9 k-mesh, 17×17×17 k-mesh for the density of states): 9 s on 4 vCPUs (AMD EPYC)."]}}